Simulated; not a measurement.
{"formula": "Na6Si3OS8", "space_group": "P2_1/c", "property": "the gap and the moments in HISS, a hybrid with two range separations", "method": {"name": "a middle-range hybrid, starting from the crystal as relaxed in r²SCAN", "program": "dft", "run_in": "HISS", "in_general": "HISS has exact exchange only at middle range (Lucero et al., 2012). Spin–orbit coupling and zero-point motion are left out. Allowing for those, in our tests it usually beat HSE06 in main-group semiconductors above 1.5 eV (tetrahedral ones mostly within 0.3), copper and silver halides, and wide-gap ionic crystals, though there it stays too narrow. Narrower gaps were too wide, and transition-metal oxides' by up to 3 eV. The DFT code gives the levels and the moments, and our own scripts find the band edges among them.", "caveats": ["The authors of HISS fitted its three parameters partly to the band gaps of a small set of solids, and this crystal may have been among them."]}, "notes": ["The DFT code calculated the crystal as relaxed in r²SCAN, with no atom moved, in HISS, which has exact exchange only at middle range, on PBE: at most 36%, where two electrons are 0.8 Å apart, and none where they meet or are far apart."], "values": {"band_gap_by_HISS_in_eV": 5.16, "excess_of_the_least_direct_gap_over_the_band_gap_by_HISS_in_eV": 0.1}, "structure": {"cell": {"a": 6.798, "b": 14.33, "c": 17.489, "beta": 112.23}, "sites": [["Na", "4e", 0.0105, 0.0744, 0.0888], ["Na", "4e", 0.0712, 0.6521, 0.8626], ["Na", "4e", 0.1024, 0.1861, 0.3256], ["Na", "4e", 0.2739, 0.0622, 0.5277], ["Na", "4e", 0.3485, 0.5011, 0.2919], ["Na", "4e", 0.4592, 0.1726, 0.9869], ["Si", "4e", 0.1911, 0.6462, 0.6509], ["Si", "4e", 0.3043, 0.643, 0.1246], ["Si", "4e", 0.4884, 0.2321, 0.1754], ["O", "4e", 0.1874, 0.7417, 0.1295], ["S", "4e", 0.0869, 0.5381, 0.1229], ["S", "4e", 0.1026, 0.1164, 0.843], ["S", "4e", 0.2092, 0.2464, 0.072], ["S", "4e", 0.2464, 0.6757, 0.3417], ["S", "4e", 0.2863, 0.5622, 0.574], ["S", "4e", 0.4116, 0.141, 0.2603], ["S", "4e", 0.4179, 0.6357, 0.0301], ["S", "4e", 0.4365, 0.6289, 0.775]], "relaxed_in": "r²SCAN", "starting_structure": "a measured one from the Crystallography Open Database"}, "notes_on_the_results": {"notes": ["Band gap (HISS): 5.16 eV, indirect, from the zone-boundary point k = (0.5, 0, 0) to Γ. The least direct gap is 5.26 eV, at Γ. r²SCAN's own gap is 4.09 eV, and its least direct gap is 4.17 eV. Here k is in the reciprocal axes of the conventional cell."]}, "run_times": {"this_calculation": ["HISS single point with band energies (72 atoms, 4 k-points, bands at 7 k-points): 44 min on 32 vCPUs (AMD EPYC)."]}}